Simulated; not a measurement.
{"formula": "HoAs", "space_group": "Fm-3m", "property": "plasma frequency and Fermi velocity", "method": {"name": "r²SCAN", "program": "Our DFT code and BoltzTraP2 26.3.1", "known_error": "In our tests on 28 metals, its plasma frequencies missed the measured ones by 13% in the median and were mostly too high, most of all in the magnets Fe and FeSn, at 1.7 and 2.6 times the measured."}, "notes": ["BoltzTraP2 interpolated the bands from 145 irreducible k-points. The sums over the Fermi surface are at 300 K, without spin–orbit coupling. The plasma frequency is Drude's, unscreened. All electrons are taken to have one mean free path λ, which isn't calculated. Correlations that make electrons heavier are left out.", "The remaining notes are on the crystal's structure and ground state.", "Ho is calculated as trivalent, with its 4f electrons held in the core, so their moment and levels are left out. Its PAW file is pslibrary's, regenerated with an added f projector that was set by agreement with VASP."], "structure": {"cell": {"a": 5.774}, "sites": [["Ho", "4a", 0, 0, 0], ["As", "4b", 0.5, 0.5, 0.5]], "relaxed_in": "r²SCAN", "starting_structure": "a measured one from the Crystallography Open Database"}, "values": {"plasma_frequency_eV": 2.04, "rms_fermi_velocity_1e5_m_per_s": 6.83, "resistivity_times_mean_free_path_1e-16_ohm_m2": 82.5}, "ground_state": {"method": "r²SCAN", "program": "our DFT code", "energy_above_hull_meV_per_atom": 0, "magnetic_order_without_4f_moments": "none"}, "notes_on_the_results": {"notes": ["On their own k-mesh, these sums have 0.082 states per eV and atom at the Fermi level."]}, "run_times": {"this_property": ["Our DFT code, r²SCAN single point with band energies, 3 runs (2 atoms, 1,024 k-points): from 6 s (bands at 72 k-points) to 8 s (bands at 320 k-points) on 4 vCPUs (AMD EPYC), summing to 21 s.", "BoltzTraP2, band interpolation and Boltzmann transport, 2 runs (2 atoms, 4 bands): 11 s (72 irreducible k-points) and 12 s (145 irreducible k-points) on 4 vCPUs (AMD EPYC).", "Together these used 2.9 vCPU-minutes."]}}